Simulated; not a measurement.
{"formula": "Cs3HClF", "space_group": "P2_1/m", "property": "refractive index and optical absorption", "method": {"name": "r²SCAN+rVV10 by independent particles, moved to HSE06's gap, without excitons, local fields, phonons or spin–orbit coupling", "program": "dft", "known_error": "In our tests on 54 crystals with direct gaps over 1.2 eV, it missed the refractive index measured below the gap by 3% on average, while Abbe numbers were about a quarter too high, and absorption near the edge was often only half the measured."}, "notes": ["The onsets rest on HSE06's gap, which is too narrow in such halides, and leave out excitons, which lower a real edge and so take back part of that error. In our tests on five, that gap lay from 1.5 eV under the measured edge of absorption to 0.3 above it.", "Coordinates of k are in the reciprocal axes of the conventional cell.", "The remaining notes are on the crystal's structure and ground state.", "The gap in r²SCAN+rVV10 is typically 20 to 30% too narrow, by our tests."], "values": {"refractive_index_at_long_wavelengths": 1.62, "electronic_permittivity": 2.63, "refractive_index_at_589_nm": 1.65, "birefringence_at_long_wavelengths": 0.004, "birefringence_at_589_nm": 0.006, "abbe_number": 30, "onset_of_direct_absorption_at_1_per_μm_eV": 4.36, "onset_above_band_gap_eV": 0.09, "onset_of_direct_absorption_at_10_per_μm_eV": 4.55, "direct_absorption_at_589_nm_per_μm": 0, "efficiency_of_an_ideal_solar_cell_0.5_μm_thick_by_direct_absorption_percent": 0.0}, "structure": {"cell": {"a": 8.378, "b": 4.87, "c": 10.308, "beta": 109.96}, "sites": [["Cs", "2e", 0.0069, 0.25, 0.3116], ["Cs", "2e", 0.2883, 0.25, 0.9777], ["Cs", "2e", 0.585, 0.25, 0.3759], ["H", "2e", 0.1835, 0.25, 0.6153], ["Cl", "2e", 0.7402, 0.25, 0.7612], ["F", "2e", 0.6471, 0.25, 0.1302]], "relaxed_in": "r²SCAN+rVV10", "starting_structure": "a calculated one from the Alexandria database"}, "ground_state": {"method": "r²SCAN+rVV10", "program": "dft", "energy_above_hull_meV_per_atom": 58, "magnetic_order": "none"}, "notes_on_the_results": {"notes": ["Every transition is moved up by 0.70 eV, which makes the least direct gap 4.35 eV, as in HSE06. The band gap in HSE06 is 4.27 eV, and without phonons nothing is absorbed between the two.", "The transition across r²SCAN+rVV10's least direct gap, at a point near k = (0.02, 0.02, −0.18), is weak: its Kane energy 2|p|²/m is 0.02 eV, as a mean over polarisations. The first transition at that point whose mean Kane energy is 1 eV or more lies 2.51 eV higher.", "The polarisations' onsets lie close together: their spread, from where one reaches 1 per μm to where all do, is 0.02 eV.", "Up to 11 eV, the mean ε₂, smoothed by 0.1 eV, has peaks of 1.4 at 5.0 eV, 2.0 at 8.1 eV and 2.0 at 8.7 eV."]}, "run_times": {"this_property": ["HSE06 single point with band energies (12 atoms, 12 k-points, bands at 11 k-points): 18 s on 16 vCPUs (Intel Xeon).", "r²SCAN+rVV10 single point with independent-particle optics (12 atoms, 50 k-points, 111 bands, k·p interpolation between the k-points): 74 s on 4 vCPUs (Intel Xeon).", "r²SCAN+rVV10 single point with independent-particle optics (12 atoms, 50 k-points, 1 k-point for the optics, 33 empty bands): 49 s on 4 vCPUs (Intel Xeon).", "Together these used 13 vCPU-minutes."]}}